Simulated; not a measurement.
{"formula": "AgCrHfS4", "space_group": "P2", "property": "relaxed structure and formation energy", "method": {"name": "r²SCAN", "program": "dft", "known_error": "On compounds other than oxides and halides in our tests, it missed measured formation enthalpies by 0.06 eV per atom and volumes by 1.6% on average. Its competing phases and elements may have used any of our builds. Put on one zero, their energies agreed within 0.13 meV per atom in nine of ten, but about one magnetic run in fifty ended in another state."}, "notes": ["The values with spin–orbit coupling rest on a further run, with no atom moved and the spins started along c. All the others leave it out.", "The hull is built from a list of measured and predicted phases of these elements, in the same method. Most of those were relaxed by a learned potential and then loosely by DFT, which in a few left the potential's cell as it was.", "In our tests the cohesive energies of 22 transition metals missed by 0.4 eV per atom on average, and a compound carries its elements' errors in proportion.", "A label such as Ag1 counts that element's sites, in the structure's order.", "Its gap is called direct or indirect in the zone of the magnetic cell, which is twice as large as the crystal's primitive cell and folds its bands.", "r²SCAN can choose the wrong magnetic order, or give one to a crystal that really has none."], "caution": "Some of these results are doubtful; see the notes after them.", "structure": {"cell": {"a": 6.168, "b": 7.142, "c": 6.552, "beta": 95.53}, "sites": [["Ag", "1a", 0, 0, 0], ["Ag", "1a", 0, 0.4364, 0], ["Cr", "1b", 0, 0.4087, 0.5], ["Cr", "1d", 0.5, 0.1538, 0.5], ["Hf", "1b", 0, -0.0827, 0.5], ["Hf", "1d", 0.5, 0.6451, 0.5], ["S", "2e", 0.1822, 0.6523, 0.7201], ["S", "2e", 0.1973, 0.1702, 0.7116], ["S", "2e", 0.3054, 0.3935, 0.2919], ["S", "2e", 0.3196, -0.0881, 0.282]], "relaxed_in": "r²SCAN", "before_relaxation": {"source": "a calculated one from the Materials Project", "space_group": "P2", "cell": {"a": 6.17, "b": 7.132, "c": 6.553, "beta": 91.45}, "sites": [["Ag", "1a", 0, 0, 0], ["Ag", "1a", 0, 0.4923, 0], ["Cr", "1b", 0, 0.4966, 0.5], ["Cr", "1d", 0.5, 0.2469, 0.5], ["Hf", "1b", 0, 0.0085, 0.5], ["Hf", "1d", 0.5, 0.7357, 0.5], ["S", "2e", 0.1657, 0.7389, 0.7222], ["S", "2e", 0.1816, 0.2587, 0.7135], ["S", "2e", 0.3202, 0.4835, 0.2908], ["S", "2e", 0.3362, 0.0035, 0.281]]}}, "values": {"formation_energy_eV_per_atom": -1.174, "energy_above_hull_meV_per_atom": 24, "cohesive_energy_eV_per_atom": 4.68, "band_gap_eV": 1.29, "gap_is_direct": false, "least_direct_gap_eV": 1.49, "density_g_per_cm3": 5.39, "volume_Å3_per_atom": 20.52, "magnetic_order": "antiferromagnetic", "kind_of_order_is_decided_in_this_method": true, "net_moment_μB_per_formula_unit": 0.0, "formation_energy_with_spin_orbit_eV_per_atom": -1.172, "band_gap_with_spin_orbit_eV": 1.28, "dimensions_of_bonding": 3, "is_polar": true, "nearest_neighbours_Å": {"Cr–S": 2.43, "Hf–S": 2.49, "Ag–S": 2.57}, "neighbours": {"Ag1": "6 S (4 at 2.64 and 2 at 3.35 Å), 1 Ag at 3.12 Å and 2 Hf at 3.33 Å [AgS₆ octahedron, uneven bonds, angles 73 to 125°; 2 more S at 3.80 Å]", "Ag2": "6 S (2 at 2.57, 2 at 2.72 and 2 at 3.02 Å) and 1 Ag at 3.12 Å [AgS₆ octahedron, uneven bonds, angles 74 to 111°]", "Cr1 and Cr2": "6 S at 2.43 to 2.46 Å [CrS₆ octahedron, angles 85 to 92°]", "Hf1": "6 S (2 at 2.52, 2 at 2.54 and 2 at 2.57 Å) and 2 Ag at 3.33 Å [HfS₆ octahedron, angles 85 to 94°]", "Hf2": "6 S (2 at 2.49, 2 at 2.54 and 2 at 2.57 Å) [HfS₆ octahedron, angles 84 to 94°]", "S1": "1 Cr at 2.46 Å, 2 Hf at 2.54 and 2.57 Å and 2 Ag at 2.72 and 3.35 Å", "S2": "2 Cr at 2.43 and 2.44 Å, 1 Hf at 2.52 Å and 2 Ag at 2.64 and 3.02 Å", "S3": "2 Cr at 2.43 Å, 1 Hf at 2.49 Å and 1 Ag at 2.57 Å", "S4": "1 Cr at 2.44 Å, 2 Hf at 2.54 and 2.57 Å and 1 Ag at 2.64 Å"}, "shortest_distances_of_other_pairs_Å": {"Ag–Cr": 3.28, "Cr–Hf": 3.51, "Cr–Cr": 3.58, "Hf–Hf": 3.65}, "lowest_mixture_of_other_formulas": [{"formula": "AgCrS2", "space_group": "R-3m", "share_of_atoms": 0.571, "formation_energy_eV_per_atom": -0.744, "structure_is_by_analogy": true}, {"formula": "HfS2", "space_group": "P-3m1", "share_of_atoms": 0.429, "formation_energy_eV_per_atom": -1.804, "structure_is_from": "the Materials Project"}], "energy_above_that_mixture_meV_per_atom": 24}, "notes_on_the_results": {"notes": ["DFT reaches this structure both by itself and after a learned potential has taken the relaxation's first steps. No distortion of lower symmetry was looked for, except any that an order of spins or orbitals brings, so the crystal may be unstable against one.", "The crystal's relaxation moved far from the starting structure.", "Through its 6 S, Ag1 shares faces with 2 Hf, edges with 2 Ag, and corners with 8 Cr and 4 Hf. Through its 6 S, Ag2 shares faces with 2 Cr, edges with 2 Ag, and corners with 4 Cr and 8 Hf. Through its 6 S, Cr1 shares faces with 2 Ag, edges with 2 Cr and 4 Hf, and corners with 4 Ag. Through its 6 S, Cr2 shares edges with 2 Cr and 4 Hf, and corners with 8 Ag. Through its 6 S, Hf1 shares faces with 2 Ag, edges with 4 Cr and 2 Hf, and corners with 4 Ag. Through its 6 S, Hf2 shares edges with 4 Cr and 2 Hf, and corners with 8 Ag.", "The formation energy is relative to fcc Ag, antiferromagnetic bcc Cr, hcp Hf and orthorhombic S₈.", "Another structure of this formula, one from the Materials Project in space group Imma, lies 21 meV per atom below the crystal. That structure has a formation energy of −1.195 eV per atom and 20.4 Å³ per atom, and is listed with 14 atoms in its primitive cell. On its own mesh of k-points, that structure's gap is 1.1 eV in r²SCAN (a full calculation may find another magnetic order, and a gap that differs by about 1 eV).", "The AgCrS₂ in the mixture lies 14 meV per atom below a measured form, which is in space group R3m (COD 1534298).", "Without a U, the gap in r²SCAN of a compound with moments on an open d shell can be several times too narrow."]}, "run_times": {"relaxation_and_ground_state": ["The learned potential PET-OMat, first guess at the structure, which DFT may not use (14 atoms): 13 s on 4 vCPUs (AMD EPYC).", "r²SCAN single point, 13 runs: from 10 s (14 atoms, 24 k-points, light settings) to 33 s (28 atoms, 12 k-points, spin-polarised, light settings) on 4 vCPUs (AMD EPYC), summing to 4.9 min.", "r²SCAN single point, 7 runs (spin-polarised): from 14 s (28 atoms, 12 k-points, light settings) to 60 s (28 atoms, 72 k-points) on 16 vCPUs (AMD EPYC), summing to 2.7 min.", "r²SCAN relaxation, 2 runs (14 atoms, spin-polarised): 21 s (24 k-points, 7 steps) and 25 s (36 k-points, 8 steps) on 16 vCPUs (AMD EPYC).", "r²SCAN single point with band energies, 3 runs (28 atoms, spin-polarised): from 29 s (12 k-points, bands at 12 k-points) to 1.9 min (72 k-points, bands at 64 k-points) on 16 vCPUs (AMD EPYC), summing to 4.2 min.", "r²SCAN+SOC single point with band energies (28 atoms, 12 k-points, bands at 12 k-points): 49 s on 16 vCPUs (AMD EPYC).", "Together these used 2.6 vCPU-hours."]}}